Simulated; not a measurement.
{"formula": "Hf2ZrNi4As4", "space_group": "Pm", "property": "relaxed structure and formation energy", "method": {"name": "r²SCAN", "program": "dft", "known_error": "On compounds other than oxides and halides in our tests, it missed measured formation enthalpies by 0.06 eV per atom and volumes by 1.6% on average. Its competing phases and elements may have used any of our builds. Put on one zero, their energies agreed within 0.13 meV per atom in nine of ten, but about one magnetic run in fifty ended in another state."}, "notes": ["A learned potential took the relaxation's first steps, and DFT finished it. No distortion of lower symmetry was looked for, except any that an order of spins or orbitals brings, so the crystal may be unstable against one.", "The values with spin–orbit coupling rest on a further run, with no atom moved. All the others leave it out.", "The hull is built from a list of measured and predicted phases of these elements, in the same method. Most of those were relaxed by a learned potential and then loosely by DFT, which in a few left the potential's cell as it was.", "In our tests the cohesive energies of 22 transition metals missed by 0.4 eV per atom on average, and a compound carries its elements' errors in proportion.", "The states at the Fermi level are averaged over about 0.1 eV.", "A label such as Hf1 counts that element's sites, in the structure's order.", "Our list of phases has no other structure of this formula, so none was compared."], "values": {"formation_energy_eV_per_atom": -0.808, "energy_above_hull_meV_per_atom": 20, "cohesive_energy_eV_per_atom": 5.22, "band_gap_eV": 0.0, "states_at_fermi_level_per_eV_per_atom": 0.16, "unenhanced_sommerfeld_coefficient_mJ_per_K2_per_mol_of_atoms": 0.38, "density_g_per_cm3": 9.34, "volume_Å3_per_atom": 15.89, "magnetic_order": "none", "formation_energy_with_spin_orbit_eV_per_atom": -0.807, "band_gap_with_spin_orbit_eV": 0.0, "states_at_fermi_level_with_spin_orbit_per_eV_per_atom": 0.16, "dimensions_of_bonding": 3, "is_polar": true, "nearest_neighbours_Å": {"Ni–As": 2.36, "Hf–As": 2.59, "Zr–As": 2.74}, "neighbours": {"Hf1": "5 As (1 at 2.59, 2 at 2.66 and 2 at 2.73 Å), 6 Ni at 2.84 to 3.09 Å and 2 Zr at 3.29 and 3.40 Å [1 more As at 3.62 Å]", "Hf2": "5 As (2 at 2.72, 1 at 2.75 and 2 at 2.78 Å), 6 Ni at 2.74 to 3.02 Å and 2 Zr at 3.33 Å [1 more As at 3.40 Å]", "Zr": "5 As (2 at 2.74, 1 at 2.78 and 2 at 2.80 Å), 6 Ni at 2.76 to 3.04 Å and 4 Hf (1 at 3.29, 2 at 3.33 and 1 at 3.40 Å) [1 more As at 3.66 Å]", "Ni1": "4 As (3 at 2.36 and 1 at 2.41 Å), 2 Ni at 2.79 Å, 3 Hf (1 at 2.84 and 2 at 3.02 Å) and 1 Zr at 3.04 Å [NiAs₄ tetrahedron, angles 92 to 118°]", "Ni2": "4 As (2 at 2.37, 1 at 2.42 and 1 at 2.49 Å), 2 Ni at 2.65 Å, 3 Hf (2 at 2.75 and 1 at 3.09 Å) and 1 Zr at 2.76 Å [NiAs₄ tetrahedron, angles 104 to 115°]", "Ni3 and Ni4": "4 As at 2.39 to 2.54 Å, 2 Ni at 2.65 to 2.79 Å, 3 Hf at 2.74 to 3.03 Å and 2 Zr at 2.84 to 2.95 Å", "As1": "4 Ni (1 at 2.36, 2 at 2.45 and 1 at 2.49 Å) and 3 Hf (1 at 2.59 and 2 at 2.78 Å)", "As2": "4 Ni (2 at 2.39, 1 at 2.41 and 1 at 2.42 Å), 2 Hf at 2.72 Å and 1 Zr at 2.78 Å", "As3": "4 Ni (2 at 2.36, 1 at 2.45 and 1 at 2.46 Å), 3 Hf (2 at 2.73 and 1 at 2.75 Å) and 2 Zr at 2.74 Å", "As4": "4 Ni (2 at 2.37, 1 at 2.45 and 1 at 2.54 Å), 2 Hf at 2.66 Å and 2 Zr at 2.80 Å"}, "shortest_distances_of_other_pairs_Å": {"Hf–Hf": 3.8, "Zr–Zr": 3.8}, "lowest_mixture_of_other_formulas": [{"formula": "Zr2Ni3As3", "space_group": "Pnma", "share_of_atoms": 0.364, "formation_energy_eV_per_atom": -0.861, "structure_is_from": "OQMD"}, {"formula": "Hf3Ni3As4", "space_group": "I-43d", "share_of_atoms": 0.341, "formation_energy_eV_per_atom": -0.851, "structure_is_from": "Alexandria"}, {"formula": "Hf3Ni7As4", "space_group": "C2/m", "share_of_atoms": 0.159, "formation_energy_eV_per_atom": -0.669, "structure_is_by_analogy": true}, {"formula": "HfNiAs", "space_group": "P6_3/mmc", "share_of_atoms": 0.136, "formation_energy_eV_per_atom": -0.868, "structure_is_from": "Alexandria"}], "energy_above_that_mixture_meV_per_atom": 20}, "structure": {"cell": {"a": 6.402, "b": 3.797, "c": 7.19, "beta": 90.05}, "sites": [["Hf", "1a", 0, 0, 0], ["Hf", "1b", 0.4571, 0.5, 0.5131], ["Zr", "1a", 0.5084, 0, 0.1347], ["Ni", "1a", 0.1224, 0, 0.3795], ["Ni", "1a", 0.5989, 0, 0.7594], ["Ni", "1b", 0.3431, 0.5, 0.8802], ["Ni", "1b", 0.8311, 0.5, 0.2628], ["As", "1a", 0.2167, 0, 0.6964], ["As", "1a", 0.7546, 0, 0.4534], ["As", "1b", 0.2096, 0.5, 0.2], ["As", "1b", 0.723, 0.5, 0.9226]], "relaxed_in": "r²SCAN", "before_relaxation": {"source": "a calculated one from the Open Quantum Materials Database", "space_group": "Pm", "cell": {"a": 6.414, "b": 3.817, "c": 7.264, "beta": 90.18}, "sites": [["Hf", "1a", 0, 0, 0], ["Hf", "1b", 0.4548, 0.5, 0.5123], ["Zr", "1a", 0.5086, 0, 0.1362], ["Ni", "1a", 0.122, 0, 0.3789], ["Ni", "1a", 0.5983, 0, 0.7586], ["Ni", "1b", 0.3386, 0.5, 0.8787], ["Ni", "1b", 0.8306, 0.5, 0.2636], ["As", "1a", 0.2122, 0, 0.695], ["As", "1a", 0.7541, 0, 0.4551], ["As", "1b", 0.2093, 0.5, 0.1988], ["As", "1b", 0.7215, 0.5, 0.9238]]}}, "notes_on_the_results": {"notes": ["Through its 5 As, Hf1 shares edges with 2 Hf, 2 Zr and 6 Ni, and corners with 4 Hf (Hf–As–Hf 134 to 135°), 4 Zr and 8 Ni. Through its 5 As, Hf2 shares edges with 2 Hf, 2 Zr and 6 Ni, and corners with 4 Hf (Hf–As–Hf 134 to 135°) and 8 Ni. Through its 5 As, Zr shares edges with 4 Hf, 2 Zr and 6 Ni, and corners with 4 Hf and 8 Ni. Through its 4 As, each Ni shares edges with 3 Hf, 1 to 2 Zr and 2 Ni, and corners with 3 to 5 Hf, 0 to 3 Zr and 8 Ni (Ni–As–Ni 102 to 127°).", "The formation energy is relative to hcp Hf, ω-Zr (lower in r²SCAN than its usual form), ferromagnetic fcc Ni and black As (not its usual form).", "No lower state came from starting with parallel spins.", "It has no gap, as the valence and conduction bands overlap, by at least 0.31 eV.", "With spin–orbit coupling it has no gap, as the valence and conduction bands overlap by at least 0.31 eV. Without it there is none, as they overlap by at least 0.31 eV. The two overlaps come from different k-points, so a change in them needn't all be the coupling's."]}, "run_times": {"relaxation_and_ground_state": ["The learned potential PET-OMat, first guess at the structure, which DFT may not use (11 atoms): 11 s on 4 vCPUs (AMD EPYC).", "r²SCAN single point, 2 runs (11 atoms): 27 s (192 k-points, light settings) and 28 s (48 k-points, spin-polarised) on 4 vCPUs (AMD EPYC).", "r²SCAN single point, 3 runs (11 atoms): from 15 s to 18 s (both of those: 192 k-points, spin-polarised, light settings) on 16 vCPUs (AMD EPYC), summing to 50 s.", "r²SCAN relaxation (11 atoms, 216 k-points, 6 steps): 26 s on 16 vCPUs (AMD EPYC).", "r²SCAN single point with band energies, 3 runs (11 atoms, 252 k-points): from 21 s (bands at 49 k-points) to 71 s (bands at 1,148 k-points) on 16 vCPUs (AMD EPYC), summing to 2.1 min.", "r²SCAN single point with density of states (11 atoms, 96 k-points, 768-point k-mesh for the density of states): 21 s on 16 vCPUs (AMD EPYC).", "r²SCAN+SOC single point with density of states (11 atoms, 96 k-points, 768-point k-mesh for the density of states): 88 s on 16 vCPUs (AMD EPYC).", "r²SCAN+SOC single point with band energies (11 atoms, 96 k-points, bands at 15 k-points): 31 s on 16 vCPUs (AMD EPYC).", "Together these used 96 vCPU-minutes."]}}